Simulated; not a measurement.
{"formula": "SbAsO3", "space_group": "P2_1/c", "property": "Seebeck coefficient against doping and temperature", "of": {"carriers": "holes"}, "method": {"name": "Boltzmann equation at a constant relaxation time, on r²SCAN's bands with spin–orbit coupling and without rVV10", "program": "The DFT code and BoltzTraP2 26.3.1", "known_error": "In our only tests with gaps over 1 eV in r²SCAN, on three oxides and TiCoSb, whose gaps reach 2.2 eV, it fell short of all 14 measured coefficients, typically by a third. Our checks add no k-points between the lines that a note describes, so a value can occasionally be off by several times what they show, above all where many bands cross near an edge, as in a supercell."}, "notes": ["Each mass is that of one parabolic band with as many holes and the same conductivity or Seebeck coefficient.", "The values without an axis are for grains of all orientations side by side. In so low a symmetry the axes are the conductivity's principal ones, which are found anew at each doping and temperature.", "While one sign of carrier conducts, the coefficient depends on how the relaxation time changes with energy, and not on its length. The second set of values has scattering in proportion to the density of states, which in doped crystals missed measurements by more, nearly always falling short, and sometimes had the wrong sign.", "Doping only moves the Fermi level in the static crystal's bands, which is crude at 10²¹ per cm³. Phonon drag and polarons are left out, and whether the crystal can be so doped or so heated isn't calculated.", "The remaining notes are on the crystal's structure and ground state.", "The gap in r²SCAN+rVV10 is typically 20 to 30% too narrow, by our tests."], "caution": "Some of these results are doubtful; see the notes after them.", "structure": {"cell": {"a": 4.553, "b": 13, "c": 6.735, "beta": 127.26}, "sites": [["Sb", "4e", 0.1846, 0.1444, 0.1772], ["As", "4e", 0.2801, 0.094, 0.7442], ["O", "4e", 0.0162, 0.5935, 0.6658], ["O", "4e", 0.1369, 0.2102, 0.5687], ["O", "4e", 0.3452, 0.6396, 0.4526]], "relaxed_in": "r²SCAN+rVV10", "starting_structure": "a measured one from the Crystallography Open Database"}, "values": {"net_doping_per_cm3": [1e+18, 1e+19, 1e+20, 1e+21], "seebeck_coefficient_microvolt_per_K": {"300 K": [715, 517, 320, 132], "600 K": [782, 583, 385, 189], "900 K": [814, 616, 417, 219]}, "seebeck_coefficient_with_scattering_by_density_of_states_microvolt_per_K": {"300 K": [680, 482, 286, 100], "600 K": [751, 553, 355, 162], "900 K": [793, 595, 397, 202]}, "seebeck_coefficient_by_axis_microvolt_per_K": {"best conducting": {"300 K": [717, 518, 321, 129], "600 K": [776, 578, 380, 182], "900 K": [808, 609, 411, null]}, "second": {"300 K": [709, 511, 313, 130], "600 K": [784, 586, 388, 194], "900 K": [818, 619, 421, 223]}, "third": {"300 K": [727, 529, 332, 147], "600 K": [795, 597, 399, 201], "900 K": [826, 628, 430, 231]}}, "conductivity_over_relaxation_time_1e18_per_ohm_m_s": {"300 K": [0.0081, 0.081, 0.8, 7.6], "600 K": [0.0067, 0.067, 0.67, 6.3], "900 K": [0.0056, 0.056, 0.55, 5.2]}, "conductivity_over_relaxation_time_by_axis_1e18_per_ohm_m_s": {"best conducting": {"300 K": [0.013, 0.13, 1.3, 12], "600 K": [0.01, 0.1, 1.0, 9.6], "900 K": [0.0084, 0.084, 0.83, null]}, "second": {"300 K": [0.0083, 0.083, 0.82, 7.4], "600 K": [0.0068, 0.068, 0.68, 6.4], "900 K": [0.0057, 0.057, 0.57, 5.4]}, "third": {"300 K": [0.0032, 0.032, 0.31, 3.2], "600 K": [0.0029, 0.029, 0.29, 2.8], "900 K": [0.0026, 0.026, 0.26, 2.5]}}, "fermi_level_below_the_valence_band_top_eV": {"300 K": [-0.15, -0.09, -0.03, 0.05], "600 K": [-0.36, -0.24, -0.12, 0.01], "900 K": [-0.59, -0.41, -0.23, -0.04]}, "conductivity_mass_in_electron_masses": {"300 K": [3.5, 3.5, 3.5, 3.7], "600 K": [4.2, 4.2, 4.2, 4.5], "900 K": [5.1, 5.1, 5.1, 5.4]}, "seebeck_mass_in_electron_masses": {"300 K": [5.6, 5.6, 5.5, 5.1], "600 K": [4.7, 4.7, 4.6, 4.4], "900 K": [4.0, 4.0, 4.0, 3.8]}, "highest_power_factor_over_relaxation_time_1e10_W_per_m_K2_s": {"300 K": 14, "600 K": 22, "900 K": 25}, "doping_at_that_power_factor_per_cm3": {"300 K": 7e+20, "600 K": 1e+21, "900 K": 1e+21}, "seebeck_coefficient_at_that_power_factor_microvolt_per_K": {"300 K": 164, "600 K": 189, "900 K": 219}, "gap_of_these_bands_eV": 3.78}, "ground_state": {"method": "r²SCAN+rVV10", "program": "dft", "energy_above_hull_meV_per_atom": 0, "magnetic_order": "none"}, "notes_on_the_results": {"notes": ["The bands have a gap of 3.78 eV, against a gap of 3.82 eV without spin–orbit coupling.", "The sums count the calculated bands' states within 1.2 eV of the band edges, with BoltzTraP2's limit on the Fermi function's argument (fd._FD_XMAX) set to 60. For the second set, our script finds the mean squared velocity at each energy in bins of 0.005 meV, on up to eight randomly shifted k-meshes.", "BoltzTraP2 interpolated the bands from 1,224 k-points that symmetry leaves distinct, and misses further points near the edges by about 1 meV. The crystal's lattice planes lie up to 13.0 Å apart, so each k-point near a band edge was put on a line of 16 across the zone, at right angles to those planes. As a check, the sums were repeated with lines of half as many, and with a Fourier series that is smoother from one line to the next, each time with other random shifts. That changes the given tables of Seebeck coefficients and conductivities by 5% or less, with a coefficient's size taken as at least 86 μV/K and at most 500. Any that it changes by over 5%, or doesn't give, is null, as is an axis's coefficient wherever its conductivity is. So is any mass or power factor that rests on one, or itself changes by over 10%, or whose best doping isn't settled.", "The highest power factor is sought among the dopings of 10¹⁷ to 10²¹ per cm³ that give the coefficient the carriers' own sign, and leave the Fermi level within 0.5 eV of the gap. At 600 and 900 K it is still rising at one of those limits."]}, "run_times": {"this_property": ["r²SCAN single point (20 atoms, 30 k-points): 13 s on 4 vCPUs (AMD EPYC).", "r²SCAN single point (20 atoms, 112 k-points): 9 s on 16 vCPUs (AMD EPYC).", "r²SCAN single point with band energies, 2 runs (20 atoms, 30 k-points): 9 s (bands at 48 k-points) and 10 s (bands at 83 k-points) on 16 vCPUs (AMD EPYC).", "r²SCAN single point with band energies (20 atoms, 30 k-points, bands at 20 k-points): 17 s on 4 vCPUs (AMD EPYC).", "r²SCAN+SOC single point with band energies, 8 runs (20 atoms, 30 k-points): from 34 s (bands at 50 k-points) to 6.8 min (bands at 199 k-points) on 16 vCPUs, summing to 23 min.", "BoltzTraP2, band interpolation and Boltzmann transport, 3 runs (20 atoms, 15 bands): from 17 s (656 irreducible k-points) to 41 s (1,224 irreducible k-points) on 4 vCPUs, summing to 93 s.", "Together these used 6.3 vCPU-hours."]}}